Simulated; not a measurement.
{"material": "amorphous Sn₈₀Zr₂₀ oxide", "family": "amorphous oxide semiconductors", "design": {"base": "Sn", "second": "Zr", "second_percent": 20, "third": null, "third_percent": 0, "fourth": null, "fourth_percent": 0}, "nominal_atomic_percent": {"O": 66.67, "Sn": 26.67, "Zr": 6.67}, "method": "One cell of this glass, which learned potentials quenched from the melt and DFT then relaxed. One cell's values scatter about the glass's. Springs kept the hot anions from pairing. So fast a quench leaves more disorder than a real glass has, and the composition may really crystallise or unmix. VASP then calculated the cells in r²SCAN+rVV10 at one k-point, without spin. A cell counts as relaxed if no force is over 0.15 eV/Å. A learned potential proposes how the ions follow a strain or a field, and directions in which it slides are pinned. That can leave one cell's modulus a fifth too high. The moduli are Voigt's averages, an upper bound. Neighbours are counted within 1.32 times the cation's usual distance to its three nearest anions, and their means are over the cations. The mean bond length averages each kind of bond's median. The formation energy is from the elements' crystals and molecules, whose runs had their own cutoff and k-meshes, with no correction. The electrons' responses are plain r²SCAN's. ε∞ is from our DFT code, by perturbation theory on a 3×3×3 mesh, with the cells as VASP had relaxed them. The ions' part of κ is VASP's, with Born charges from a finite field at one k-point. The spectrum is VASP's, of independent electrons on a 3×3×3 mesh, with the empty bands raised by HSE06's shift. Tauc's line is fitted where α is 30,000 to 200,000 per cm, and no gap is given where it ends well below the cells' lowest transitions. The index is at 633 nm, from our DFT code's ε∞, with that spectrum's dispersion.", "check_against_measurements": {"summary": "Against measurements on dense films and bulk glasses of oxides and oxynitrides, this method's mean error, and its root-mean-square error in a change, were: density 1% low and 5% (45 cases); Young's modulus 18% low and 21% (29 cases); index 1% high and 3% (34 cases); dielectric constant κ 3% low and 37% (76 cases); Tauc gap 13% low and 23% (31 cases, and 1 with no value). Over amorphous materials of all sorts, they were 1% high and 2% for 50 bond lengths, and 1% high and 13% for 53 coordination numbers. No formation energy or thermal conductivity was compared. Those cases had ε∞ from VASP's finite field at one k-point, so the index and κ with our DFT code's ε∞ haven't been compared with measurements.", "properties": {"density": {"bar": "met", "least_change_taken_as_resolved": "12%"}, "Young's modulus": {"bar": "missed, with an error in a change of 21% (23% among films), against a bar of 11% and 64% for predicting no change", "least_change_taken_as_resolved": "26%"}, "refractive index": {"bar": "missed, with an error in a change of 4.1% among films, against a bar of 3.5% and 19% for predicting no change", "least_change_taken_as_resolved": "7%"}, "dielectric constant κ": {"bar": "missed, with an error in a change of 37% (45% among films), against a bar of 15% and 90% for predicting no change", "least_change_taken_as_resolved": "57%"}, "mean bond length": {"bar": "missed, with an error in a change of 2.7% among films, against a bar of 2% and 22% for predicting no change", "least_change_taken_as_resolved": "4%"}, "mean coordination number": {"bar": "missed, with an error in a change of 13% (15% among films), against a bar of 10% and 69% for predicting no change", "least_change_taken_as_resolved": "17%"}}}, "atoms_in_the_cell": {"O": 68, "Sn": 27, "Zr": 7}, "density_g_per_cm3": 6.446, "youngs_modulus_gpa": 146.965, "mean_coordination": 6.088, "mean_bond_length_angstrom": 2.094, "formation_energy_ev_per_atom": -2.145, "static_dielectric_constant": 15.084, "refractive_index": 2.142, "bulk_modulus_gpa": 138.802, "shear_modulus_gpa": 55.52, "electronic_dielectric_constant": 4.405, "hse06_gap_between_levels_at_gamma_ev": 2.881, "failures": [], "structure_from_the_learned_potential": {"cubic_cell_side_angstrom": 10.836, "positions_angstrom": {"O": [[3.155, 10.545, 0.995], [8.695, 3.463, 4.769], [2.278, 5.897, 4.392], [2.479, 8.502, 10.131], [7.06, 2.265, 2.941], [7.585, 9.677, 8.947], [8.59, 3.259, 10.213], [5.776, 4.46, 3.225], [0.367, 5.624, 8.036], [2.891, 9.711, 6.98], [0.707, 3.839, 5.793], [5.006, 6.869, 0.049], [0.73, 6.682, 10.697], [4.8, 7.994, 8.201], [3.01, 6.823, 6.925], [3.518, 5.713, 1.899], [9.488, 0.711, 9.426], [6.608, 6.292, 8.782], [9.692, 10.161, 7.005], [6.46, 4.173, 0.491], [2.764, 2.669, 9.683], [0.108, 2.943, 8.414], [7.354, 8.738, 0.492], [4.828, 0.747, 2.606], [7.25, 9.876, 2.76], [5.011, 0.088, 8.053], [6.789, 2.144, 8.471], [0.863, 1.064, 6.264], [8.875, 1.82, 6.619], [9.942, 7.459, 2.411], [7.421, 0.734, 0.547], [0.515, 8.314, 7.525], [8.202, 8.665, 4.761], [4.91, 9.717, 4.898], [4.865, 1.358, 10.692], [5.729, 7.4, 5.506], [0.991, 1.211, 0.575], [3.471, 3.53, 4.526], [5.87, 2.11, 5.147], [0.788, 5.534, 2.384], [9.019, 6.248, 10.231], [10.0, 10.214, 1.449], [5.652, 5.068, 6.758], [9.328, 0.566, 3.868], [0.05, 6.705, 5.338], [6.814, 6.703, 2.731], [5.069, 9.54, 10.318], [7.012, 0.128, 6.116], [1.849, 10.712, 9.238], [2.975, 5.58, 9.763], [5.116, 4.04, 9.099], [3.307, 0.801, 4.662], [3.701, 1.972, 6.971], [1.181, 2.668, 3.503], [4.866, 8.893, 2.427], [2.625, 8.493, 4.372], [1.361, 10.604, 2.686], [8.385, 4.605, 7.563], [10.786, 9.059, 4.356], [9.683, 2.145, 1.392], [1.902, 8.205, 1.834], [0.464, 4.04, 0.026], [3.497, 3.061, 1.931], [8.271, 6.104, 5.113], [10.396, 9.032, 10.071], [8.76, 7.421, 7.505], [8.717, 4.602, 1.984], [2.724, 4.423, 7.446]], "Sn": [[9.793, 8.328, 6.032], [9.816, 3.523, 6.715], [6.328, 8.082, 9.718], [2.298, 4.377, 3.046], [6.333, 8.415, 3.839], [10.397, 2.311, 10.288], [10.358, 7.236, 9.044], [9.188, 9.323, 3.103], [5.531, 5.647, 1.543], [2.221, 2.302, 5.583], [3.011, 1.685, 0.569], [7.854, 1.574, 4.809], [10.129, 5.794, 1.023], [7.741, 4.944, 3.684], [0.962, 7.371, 3.55], [1.573, 4.279, 9.142], [3.881, 8.247, 5.925], [0.86, 10.357, 7.495], [7.786, 2.73, 1.168], [2.735, 6.884, 0.423], [8.721, 10.071, 10.653], [7.231, 6.262, 6.743], [4.907, 0.546, 6.061], [3.64, 9.609, 8.9], [8.069, 0.442, 7.827], [1.511, 5.674, 6.282], [4.959, 2.582, 3.424]], "Zr": [[1.208, 9.772, 0.511], [4.696, 2.106, 8.795], [7.151, 4.146, 9.146], [0.044, 1.241, 2.728], [4.382, 5.751, 8.149], [5.758, 10.446, 1.158], [3.291, 10.084, 3.189]]}}, "structure_relaxed_by_dft": {"cubic_cell_side_angstrom": 10.831, "positions_angstrom": {"O": [[3.162, 10.542, 0.997], [8.688, 3.463, 4.752], [2.283, 5.892, 4.399], [2.489, 8.497, 10.13], [7.051, 2.243, 2.93], [7.592, 9.658, 8.93], [8.582, 3.258, 10.198], [5.783, 4.461, 3.223], [0.364, 5.624, 8.037], [2.89, 9.7, 6.98], [0.71, 3.837, 5.793], [5.002, 6.855, 0.027], [0.731, 6.678, 10.69], [4.806, 7.988, 8.194], [3.012, 6.817, 6.929], [3.523, 5.71, 1.901], [9.481, 0.712, 9.413], [6.62, 6.294, 8.789], [9.685, 10.157, 6.999], [6.463, 4.18, 0.494], [2.753, 2.658, 9.673], [0.095, 2.942, 8.404], [7.355, 8.73, 0.499], [4.813, 0.753, 2.611], [7.243, 9.893, 2.763], [5.006, 0.089, 8.058], [6.79, 2.142, 8.456], [0.871, 1.071, 6.287], [8.872, 1.814, 6.602], [9.933, 7.457, 2.406], [7.414, 0.728, 0.538], [0.522, 8.306, 7.519], [8.187, 8.66, 4.758], [4.907, 9.713, 4.892], [4.867, 1.36, 10.697], [5.72, 7.385, 5.498], [0.992, 1.209, 0.576], [3.481, 3.53, 4.52], [5.867, 2.107, 5.145], [0.791, 5.53, 2.386], [9.011, 6.244, 10.224], [10.0, 10.213, 1.443], [5.663, 5.04, 6.804], [9.328, 0.565, 3.868], [0.047, 6.701, 5.336], [6.808, 6.71, 2.725], [5.078, 9.535, 10.312], [7.002, 0.116, 6.11], [1.846, 10.703, 9.244], [2.962, 5.567, 9.765], [5.109, 4.041, 9.138], [3.289, 0.794, 4.67], [3.706, 1.977, 6.97], [1.186, 2.67, 3.507], [4.864, 8.882, 2.42], [2.622, 8.493, 4.373], [1.356, 10.593, 2.683], [8.384, 4.608, 7.546], [10.776, 9.059, 4.355], [9.669, 2.137, 1.388], [1.906, 8.203, 1.834], [0.458, 4.041, 0.027], [3.491, 3.062, 1.922], [8.27, 6.103, 5.115], [10.39, 9.025, 10.064], [8.754, 7.414, 7.5], [8.727, 4.602, 1.98], [2.727, 4.421, 7.442]], "Sn": [[9.784, 8.325, 6.026], [9.806, 3.521, 6.7], [6.339, 8.081, 9.71], [2.303, 4.378, 3.049], [6.326, 8.42, 3.835], [10.387, 2.312, 10.281], [10.35, 7.232, 9.037], [9.182, 9.319, 3.096], [5.53, 5.651, 1.536], [2.227, 2.308, 5.589], [3.009, 1.685, 0.566], [7.847, 1.569, 4.797], [10.125, 5.796, 1.024], [7.75, 4.954, 3.673], [0.963, 7.37, 3.554], [1.561, 4.268, 9.132], [3.879, 8.238, 5.923], [0.858, 10.349, 7.499], [7.776, 2.721, 1.158], [2.727, 6.877, 0.425], [8.717, 10.069, 10.643], [7.217, 6.266, 6.739], [4.904, 0.546, 6.062], [3.645, 9.606, 8.9], [8.061, 0.446, 7.82], [1.509, 5.673, 6.284], [4.964, 2.588, 3.419]], "Zr": [[1.209, 9.77, 0.51], [4.697, 2.111, 8.795], [7.148, 4.153, 9.129], [0.046, 1.245, 2.723], [4.38, 5.758, 8.178], [5.75, 10.447, 1.158], [3.284, 10.086, 3.187]]}}, "run_times": ["r²SCAN response to a field in our DFT code, 4 runs (99 to 102 atoms): 30 to 49 s each on one H100."]}